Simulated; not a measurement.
{"formula": "ZrNiRhAl", "space_group": "F-43m", "property": "optical response and colour of a metal", "method": {"name": "r²SCAN", "program": "dft", "known_error": "In our tests on 21 metals, its reflectance near 633 nm missed the measured one by 4 percentage points in the median, but by 19 to 28 in copper, TiN and AuAl₂, and in an earlier test by 38 in VN."}, "notes": ["The spectrum is that of independent particles, without local fields or spin–orbit coupling. The free electrons' damping isn't calculated, but taken as 0.1 eV. The transitions between bands are smeared by 0.1 eV, and their lifetimes, which would smooth peaks and dips, are left out.", "A reflectance is a flat surface's at normal incidence, and the colour is that of its mirror reflection in daylight. They and ε are means over polarisations. The film is free-standing and has that mean ε, and the sunlight is AM1.5G. The sphere is far smaller than the wavelength, and a value for a range is a mean over photon energy. The dip is the lowest clear local minimum from 390 to 750 nm, and its place is only rough.", "These are the figures of the magnetic order that is given, and can change much with that order. The plasma energy and colour can be far off if the moments are false."], "caution": "Some of these results are doubtful; see the notes after them.", "structure": {"cell": {"a": 6.21}, "sites": [["Zr", "4a", 0, 0, 0], ["Ni", "4c", 0.25, 0.25, 0.25], ["Rh", "4d", 0.75, 0.75, 0.75], ["Al", "4b", 0.5, 0.5, 0.5]], "relaxed_in": "r²SCAN", "starting_structure": "a calculated one from the Open Quantum Materials Database"}, "values": {"unscreened_plasma_energy_of_free_electrons_eV": null, "lowest_plasmon_eV": null, "interband_onset_eV": null, "reflectance_percent": {"450 nm": 45, "550 nm": 40, "633 nm": 42, "650 nm": 43}, "permittivity_at_633_nm": {"ε1": 6.2, "ε2": 14}, "dip_in_reflectance": {"wavelength_nm": 530, "reflectance_percent": 40}, "interband_ε2": {"0.5 eV": 141, "0.75 eV": 69, "1 eV": 45, "1.25 eV": 18, "1.5 eV": 14, "2 eV": 13, "3 eV": 18, "5 eV": 13}, "colour_CIELAB": {"L*": 70, "a*": 3, "b*": -4, "C*": 5}, "sunlight_absorbed_by_an_opaque_piece_percent": 48, "daylight_through_a_10_nm_film_percent": 32, "absorption_of_a_small_sphere_in_water_um2_per_um3": {"400 to 700 nm": 11, "700 to 1350 nm": 7.3}, "mean_interband_ε2_from_800_to_2500_nm": 51}, "ground_state": {"method": "r²SCAN", "program": "dft", "energy_above_hull_meV_per_atom": 57, "magnetic_order": "antiferromagnetic"}, "notes_on_the_results": {"notes": ["In this method it is a semimetal, whose few free carriers depend on how the Fermi level is smeared. Their plasma energy comes out about 1.3 eV, which is too rough to count as a value, and the plasmon gets none either.", "Up to 8 eV, the mean ε₂ of the transitions between bands has local peaks of 142 at 0.5 eV and 18 at 3.0 eV. It is already over 1 at 0.3 eV, the lowest energy that is looked at, so no onset is given.", "The absorption of a small sphere of it in water has no strong, clear peak between 0.5 and 5 eV, but rises to 43 μm² per μm³ by 5 eV. The sphere's plasmon needs ε₁ near −3.5 and a small ε₂.", "The remaining notes are on the crystal's structure and ground state.", "Only some starts reach its moments, and DFT often gives such a metal moments that the real one lacks, so this one's may not be real."]}, "run_times": {"this_property": ["r²SCAN single point with independent-particle optics (8 atoms, 864 k-points, 118 bands, k·p interpolation between the k-points, spin-polarised): 44 s on 16 vCPUs (AMD EPYC)."]}}